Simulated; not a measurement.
{"formula": "WP", "space_group": "P-6m2", "property": "optical response and colour of a metal", "method": {"name": "r²SCAN", "program": "dft", "known_error": "In our tests on 21 metals, its reflectance near 633 nm missed the measured one by 4 percentage points in the median, but by 19 to 28 in copper, TiN and AuAl₂, and in an earlier test by 38 in VN."}, "notes": ["The spectrum is that of independent particles, without local fields or spin–orbit coupling. The free electrons' damping isn't calculated, but taken as 0.1 eV. The transitions between bands are smeared by 0.1 eV, and their lifetimes, which would smooth peaks and dips, are left out.", "A reflectance is a flat surface's at normal incidence, and the colour is that of its mirror reflection in daylight. They and ε are means over polarisations. The film is free-standing and has that mean ε, and the sunlight is AM1.5G. The sphere is far smaller than the wavelength, and a value for a range is a mean over photon energy.", "The lowest plasmon is taken as the first energy at which ε₁ rises through zero with an ε₂ under 2, or under 5 if that zero is sharp. The strongest peak of energy loss can lie far higher."], "values": {"unscreened_plasma_energy_of_free_electrons_eV": 6.0, "least_unscreened_plasma_energy_over_polarisations_eV": 5.61, "polarisation_of_plasmon_and_onset": "along c", "lowest_plasmon_eV": 1.32, "interband_onset_eV": 1.27, "width_of_clear_window_above_plasmon_eV": 0.0, "reflectance_percent": {"450 nm": 41, "550 nm": 43, "633 nm": 47, "650 nm": 47}, "permittivity_at_633_nm": {"ε1": 8.1, "ε2": 18}, "interband_ε2": {"0.5 eV": 2.5, "0.75 eV": 7.1, "1 eV": 6.7, "1.25 eV": 6.3, "1.5 eV": 7.7, "2 eV": 17, "3 eV": 15, "5 eV": 13}, "colour_CIELAB": {"L*": 72, "a*": 3, "b*": 3, "C*": 4}, "sunlight_absorbed_by_an_opaque_piece_percent": 49, "daylight_through_a_10_nm_film_percent": 29, "width_of_hyperbolic_range_eV": 0.0, "absorption_of_a_small_sphere_in_water_um2_per_um3": {"400 to 700 nm": 11, "700 to 1350 nm": 8.6}, "mean_interband_ε2_from_800_to_2500_nm": 6.3}, "structure": {"cell": {"a": 3.232, "c": 3.195}, "sites": [["W", "1a", 0, 0, 0], ["P", "1d", "1/3", "2/3", 0.5]], "relaxed_in": "r²SCAN", "starting_structure": "a calculated one from the Alexandria database"}, "ground_state": {"method": "r²SCAN", "program": "dft", "energy_above_hull_meV_per_atom": 0, "magnetic_order": "none"}, "notes_on_the_results": {"notes": ["The free electrons' plasma energy is 6.00 eV (5.6 across c and 6.7 along c). The plasmon is given for light polarised along c, where the crystal conducts best. With the transitions between bands, the lowest plasmon lies at 1.32 eV, where that polarisation's ε₁ rises through zero and ε₂, with the free electrons' part, is 3.1. With such a loss a zero counts only if its width is under a fifth of its energy, and this one's width is 0.11 eV, which depends on the assumed damping. By axis, the lowest plasmons are: none under 8 eV (a zero at 1.26 eV is too damped) across c and 1.32 eV along c.", "Up to 8 eV, the mean ε₂ of the transitions between bands has local peaks of 17 at 2.0 eV, 15 at 3.0 eV and 17 at 5.7 eV. For light polarised along c, the ε₂ of the transitions between bands first reaches 1 at 1.27 eV. It is over 1 at the plasmon, so no clear window, in which it would stay under 1, opens there.", "At 633 nm, depending on the polarisation, it reflects 44% across c and 52% along c, a contrast of 8 points.", "Between 0.5 and 5 eV, a small sphere of it in water absorbs with its most prominent peak at 1.26 eV, where its cross-section for each volume is 22 μm² per μm³ and ε is −3.4 + 3.2i for the polarisation that absorbs most. The sphere's plasmon needs ε₁ near −3.5 and a small ε₂.", "From 5.86 eV to 6.59 eV, ε₁ is negative for one polarisation and positive for another, and that is the widest of several such stretches. But to count as hyperbolic it has to be larger in size than ε₂ in both, and no such range is 0.05 eV wide. Within that stretch it comes nearest at 6.19 eV, where ε is 4.4 + 15i across c and −5.2 + 17i along c.", "The remaining notes are on the crystal's structure and ground state.", "An estimate puts this formula's other structure higher. It rests on a stored DFT result in the DFT code's r²SCAN."]}, "run_times": {"this_property": ["r²SCAN single point with independent-particle optics (2 atoms, 2,366 k-points, 26 bands, k·p interpolation between the k-points): 21 s on 4 vCPUs (AMD EPYC)."]}}